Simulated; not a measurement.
{"formula": "Cr2N", "space_group": "I4_1/amd", "property": "altermagnetism and spin splitting", "method": {"name": "r²SCAN", "program": "dft", "known_error": "Its classing of a given order agreed with a second analysis for all 137 antiferromagnets in our tests, so it is as sure as the calculated order and structure."}, "notes": ["The remaining notes are on the crystal's structure and ground state.", "A non-collinear magnetic order, of which none was calculated, may be lower.", "r²SCAN can give a metal moments that are too large, or that the real one lacks, and can choose the wrong order.", "r²SCAN puts the magnetic metals Cr, Fe and Co too low in energy beside many of their compounds, so this crystal's energy above the hull may be too high."], "caution": "The crystal's structure or ground state is in some doubt; see the notes after the results.", "values": {"is_altermagnet": false, "largest_spin_moment_within_a_sphere_μB": 2.4, "best_other_order_less_best_altermagnet_meV_per_magnetic_atom": -38}, "structure": {"origin_choice": 2, "cell": {"a": 4.036, "c": 8.354}, "sites": [["Cr", "8e", 0, 0.25, 0.1113], ["N", "4a", 0, 0.75, 0.125]], "relaxed_in": "r²SCAN", "starting_structure": "a calculated one from the Alexandria database"}, "ground_state": {"method": "r²SCAN", "program": "dft", "energy_above_hull_meV_per_atom": 153, "magnetic_order": "antiferromagnetic"}, "notes_on_the_results": {"notes": ["In the calculated order, spins are opposed in all of the Cr–Cr pairs at 2.74 Å and in all at 2.86 Å. The real crystal's pattern can be another.", "It isn't an altermagnet, since an inversion takes one spin's atoms to the other's, which makes the two spins' bands the same at every k-point. Of the orders that were searched, the best altermagnet lies 38 meV per Cr higher. That compares the best order of each sort on the structure and k-points of the search's rougher runs, and so leaves out what each gains by relaxing.", "The remaining notes are on the crystal's structure and ground state.", "Another structure of this formula, one built by analogy with a form of Mn₂N, in space group Pbcn, lies 26 meV per atom below the crystal.", "Another structure of this formula, a measured one (COD 4311894) in space group P-31m, lies 15 meV per atom below the crystal."]}}